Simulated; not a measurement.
{"title": "Diffusion of In through Zr, by vacancies", "series": ["Guests in Zr, on the host's site", "In in elemental metals, on the host's site"], "method": "Plane-wave PAW DFT in our DFT code, in a neutral periodic cell of the ideal crystal, of fixed size, at 0 K, with no zero-point energy or spin–orbit coupling. The learned potential PET-MAD-S 1.6 proposed starting structures, and gives none of the values. r²SCAN relaxed them with quicker settings: a 2×2×2 k-mesh, a smearing of 0.2 eV, coarser grids, larger cores for a host's late metals, and plane waves that fade out around 390 eV. r²SCAN's energies are single points at those structures, on a 5×5×4 mesh (interpolated from a coarser one) with that cutoff at 390 eV and a search for lower electronic and magnetic states, and are extrapolated from a smearing of 0.1 eV to none. PBEsol, RPBE and optB86b-vdW gave single points on the coarse mesh, with spin only where r²SCAN has moments and with those structures stretched to each one's own lattice, and take r²SCAN's correction for the mesh.", "search": "The potential found 7 forms and tried 22 paths between them. r²SCAN then made 8 relaxations, screened the saddles that could matter by single points, and made 5 climbing-image elastic bands, from bent starts. No saddle's vibrations were calculated. The search allows one vacancy, within 5.8 Å of the guest, and at most one host atom on a wrong site, so it leaves out clusters of vacancies. This is diffusion through the perfect lattice, while in a real film grain boundaries are often much faster.", "definitions": "The migration barrier is the highest saddle of the lowest path found on which the guest can travel without end, over the defect's lowest form. The pair has to travel as a whole, so the vacancy must also get round the guest, or leave it and come back. A binding energy is positive where the two attract. The activation energies are the highest saddle over the lone guest on its site, with and without the cost of making the vacancy, and hold at low temperature while few guests are paired. But where a vacancy costs less than the binding energy, most guests on these sites are paired in equilibrium, so the one with equilibrium vacancies counts from the pair, and equals the migration barrier. Clusters aren't allowed for. A guest that prefers another sort of site has to pay that difference too. A removed host atom joins the host. A relaxation volume is by how much the defect would swell the crystal at a fixed shape (which the bulk modulus also assumes), and directions are on the conventional cell's three axes.", "known_errors": "Against measurements, the main method's activation energies were 7% off on average (0.23 eV, and at worst 32% too low, for Pt in Pt) for self-diffusion in 9 metals, and 6% off on average (0.22 eV, and at worst 17% too high, for Al in Zr) for 14 solutes in Ni, W, Ti and Zr. Differences between guests in one host were off by 0.28 eV, which is 74% of their mean size, and 10 of the 11 over 0.3 eV had the right sign. That misses our mark for the differences. The barrier wasn't checked apart from the other terms. In tests, a final mesh 1.6 times as dense moved 9 barriers by 0.01 eV on average (0.4% of their size, and 0.03 eV at most), and 21 vacancies' formation energies by 0.03 eV on average (1.4% of their size, and 0.13 eV at most). Cells of twice the size moved 14 barriers by 0.09 eV on average (3.0% of their size, and 0.39 eV at most), and 12 vacancies' formation energies by 0.07 eV on average (2.3% of their size, and 0.29 eV at most). VASP in our DFT code's place moved 7 barriers by 0.01 eV on average (0.3% of their size, and 0.02 eV at most), and 4 vacancies' formation energies by 0.01 eV on average (0.3% of their size, and 0.02 eV at most). The search can miss a lower path or form. Of 53 routes that a test searched again, twice as hard and with other potentials, 4 ended with a saddle or a resting form over 0.1 eV lower, and 2 with one that much higher, by up to 23% of the barrier. Binding energies are less sure in proportion. The denser mesh moved 7 of them by 0.03 eV on average (9% of their size, and 0.06 eV at most), and the larger cells moved 10 by 0.04 eV (10%, and 0.14 eV at most).", "host": {"name": "Zr", "structure": "hexagonal close-packed", "space_group": "P6_3/mmc (194)", "r²SCAN lattice constants, Å": [3.245, 3.245, 5.155], "r²SCAN bulk modulus, GPa": 95, "supercell": "96 sites, at least 12.98 Å from their images"}, "values": {"migration barrier, eV": {"r²SCAN": 0.85, "PBEsol": 0.79, "RPBE": 0.74, "optB86b-vdW": 0.76}, "vacancy's formation energy, eV": {"r²SCAN": 2.29, "PBEsol": 2.18, "RPBE": 2.05, "optB86b-vdW": 2.17}, "activation energy with equilibrium vacancies, eV": {"r²SCAN": 3.08, "PBEsol": 2.94, "RPBE": 2.73, "optB86b-vdW": 2.88}, "binding energy of the lowest pair, eV": {"r²SCAN": 0.06, "PBEsol": 0.04, "RPBE": 0.05, "optB86b-vdW": 0.04}, "activation energy at a fixed concentration of vacancies, eV": {"r²SCAN": 0.78, "PBEsol": 0.76, "RPBE": 0.68, "optB86b-vdW": 0.71}, "r²SCAN binding energy of a pair 5.59 Å apart, partly with the quicker settings, eV": -0.09, "the path's highest hop that moves the guest": {"in which": "the guest moves 3.16 Å", "its top over the lowest pair, eV": {"r²SCAN": 0.85, "PBEsol": 0.79, "RPBE": 0.72, "optB86b-vdW": 0.76}}, "directions": "That barrier is for travel within the (0 0 1) plane or any equivalent. A vacancy that goes further than 5.8 Å from the guest wasn't tried, and might open more directions at that barrier.", "migration barrier in all three dimensions (an upper bound), eV": {"r²SCAN": 1.01, "PBEsol": 0.86, "RPBE": 0.82, "optB86b-vdW": 0.83}, "agreement": "r²SCAN, PBEsol, RPBE and optB86b-vdW put the migration barrier from 0.74 to 0.85 eV, a spread of 13% of r²SCAN's value."}, "rates": {"about": "Each is log₁₀ of a rate in s⁻¹, as ν exp(−E/kT) with that functional's energy. ν is 1.8 THz, the frequency in a sine-shaped well of the limiting hop's r²SCAN height, length and mass. That leaves out the entropy and the number of equivalent hops, which can add two or more decades, and an error of 0.1 eV is 0.75 decades at 400 °C.", "one pair's passages over the highest saddle": {"100 °C": {"r²SCAN": 0.8, "PBEsol": 1.5, "RPBE": 2.3, "optB86b-vdW": 2.0}, "400 °C": {"r²SCAN": 5.9, "PBEsol": 6.3, "RPBE": 6.7, "optB86b-vdW": 6.6}, "800 °C": {"r²SCAN": 8.3, "PBEsol": 8.5, "RPBE": 8.8, "optB86b-vdW": 8.7}}, "one guest atom's, with equilibrium vacancies": {"100 °C": {"r²SCAN": -29.3, "PBEsol": -27.4, "RPBE": -24.7, "optB86b-vdW": -26.7}, "400 °C": {"r²SCAN": -10.8, "PBEsol": -9.7, "RPBE": -8.2, "optB86b-vdW": -9.3}, "800 °C": {"r²SCAN": -2.2, "PBEsol": -1.5, "RPBE": -0.6, "optB86b-vdW": -1.3}}}, "the lowest form, in r²SCAN": {"form": "The guest is on a site of Zr, 0.03 Å from its centre. Empty site: Zr (3.2 Å from the guest).", "guest's nearest atoms' distances, Å": {"Zr": [3.14, 3.14, 3.14, 3.17, 3.17, 3.2, 3.2, 3.22, 3.22, 3.24, 3.24]}, "guest's moment, μB": 0.0, "relaxation volume, Å³": -12.7, "atoms around the guest (x y z from it, Å)": "Zr -1.54 -0.99 2.55; Zr 0.09 1.83 2.55; Zr 1.63 -0.94 -2.52; Zr 3.17 0.05 0.04; Zr 1.54 -2.77 0.04; Zr -1.61 -0.93 -2.60; Zr 0.00 1.86 -2.60; Zr -3.22 0.03 -0.01; Zr -1.63 2.78 -0.01; Zr -1.61 -2.81 -0.05; Zr 1.63 2.80 -0.05"}, "the highest saddle, in r²SCAN": {"on a hop in which": "the guest moves 3.16 Å", "guest's nearest atoms' distances, Å": {"Zr": [2.9, 3.02, 3.02, 3.08, 3.36, 3.36, 3.36, 3.36]}, "guest's moment, μB": 0.0, "relaxation volume, Å³": -10.0, "atoms around the guest (x y z from it, Å)": "Zr 0.00 2.90 0.00; Zr 0.01 -1.39 2.69; Zr 0.01 -1.39 -2.69; Zr 0.00 -3.08 0.00; Zr -1.59 1.59 2.49; Zr -1.59 1.59 -2.50; Zr 1.59 1.59 2.50; Zr 1.59 1.59 -2.50"}, "path": {"about": "Energies here are r²SCAN's with the quicker settings, over form A, which is the lowest with the final ones. These hops can be repeated without end, and each round advances the guest by 2.81 Å along [1 2 0] on average.", "forms": {"A": {"energy, eV": 0.0, "form": "The guest is on a site of Zr, 0.03 Å from its centre. Empty site: Zr (3.2 Å from the guest)."}, "B": {"energy, eV": 0.1, "form": "The guest is on a site of Zr, 0.06 Å from its centre. Empty site: Zr (3.2 Å from the guest)."}}, "hops": [{"from": "A", "to": "B", "in which": "an atom of Zr moves 3.1 Å", "top, eV": 0.77}, {"from": "B", "to": "B", "in which": "the guest moves 3.16 Å", "top, eV": 0.86}, {"from": "B", "to": "B", "in which": "an atom of Zr moves 3.11 Å", "top, eV": 0.63}, {"from": "B", "to": "A", "in which": "an atom of Zr moves 3.1 Å", "top, eV": 0.77}]}, "run_times": ["r²SCAN relaxation of the perfect supercell, in our DFT code (96 atoms): 91 s on 16 vCPUs (AMD EPYC).", "r²SCAN single points at the full cutoff, on the fine mesh with a search for lower electronic states, and on the coarse mesh, in our DFT code, 2 runs (95 to 96 atoms): 557 to 639 s each on 16 vCPUs (AMD EPYC).", "single points in PBEsol, RPBE, optB86b-vdW, in our DFT code, 2 runs (95 to 96 atoms): 147 to 154 s each on 8 vCPUs (AMD EPYC).", "relaxations of a reference crystal or molecule in each functional, in our DFT code, 4 runs (2 atoms): 6 to 25 s each on 8 vCPUs (AMD EPYC).", "a search for forms and paths with the learned potential PET-MAD-S 1.6, which only proposes structures (95 atoms): 181 s on 8 vCPUs (AMD EPYC).", "a stretch of the search for the lowest path, which is many r²SCAN relaxations and elastic bands, in our DFT code (95 atoms): 115 s on one H100.", "r²SCAN single points at the full cutoff, on the fine mesh with a search for lower electronic states, and on the coarse mesh, in our DFT code, 7 runs (95 to 96 atoms): 35 to 67 s each on one H100.", "single points in PBEsol, RPBE, optB86b-vdW, in our DFT code, 2 runs (95 to 96 atoms): 10 to 73 s each on one H100.", "a search for single sites' forms with the learned potential PET-MAD-S 1.6, which only proposes structures, 2 runs (95 to 96 atoms): 43 to 129 s each on 4 vCPUs (AMD EPYC).", "r²SCAN relaxations of one site, in our DFT code, 2 runs (95 to 96 atoms): 86 to 169 s each on 8 vCPUs (AMD EPYC, AMD EPYC 9755)."]}